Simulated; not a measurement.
{"formula": "TlCeVCl6", "space_group": "P-31c", "property": "orbital make-up of the electronic states", "method": {"name": "r²SCAN+U+rVV10 (U = 1 eV on V), with Löwdin's projections of the states", "program": "our DFT code", "known_error": "In our tests on eleven compounds of Cr to Ni, VASP's U, which acts on other orbitals than our DFT code's, gave the d states 1 to 9 points more of the valence edge, in one made the lowest empty state another band's, and moved the d states' centre up by up to 0.4 eV and the anion's p down by up to 0.6 in the five where those were compared, while another choice of orbitals often changes a share by 10 to 60% of itself."}, "notes": ["Our DFT code projects the states on free atoms' orbitals, made orthogonal by Löwdin's method, and our own script averages over energy, so counts and shares are approximate.", "The values leave out spin–orbit coupling.", "The remaining notes are on the crystal's structure and ground state.", "r²SCAN leaves the 4f electron of trivalent Ce at the Fermi level, which can make an insulator a metal. A partly filled 4f shell has several states in r²SCAN, and a calculation can end in one that is up to 0.1 eV per atom above the lowest.", "The ground state leaves out spin–orbit coupling, which may narrow its gap.", "Beside the open 4f shell of trivalent Ce, Eu or Yb, the gap in r²SCAN+U+rVV10 usually opens at the 4f levels, and was 4 to 8 times too narrow in our tests on five oxides.", "r²SCAN+U+rVV10 can choose the wrong magnetic order, or give one to a crystal that really has none."], "structure": {"cell": {"a": 6.85, "c": 13.407}, "sites": [["Tl", "2b", 0, 0, 0], ["Ce", "2c", "1/3", "2/3", 0.25], ["V", "2d", "2/3", "1/3", 0.25], ["Cl", "12i", 0.0292, 0.3826, 0.6393]], "relaxed_in": "r²SCAN+U+rVV10 (U = 1 eV on V)", "starting_structure": "a calculated one from the Alexandria database"}, "values": {"filled_shells": null, "shares_of_the_band_edges_percent": null}, "ground_state": {"method": "r²SCAN+U+rVV10", "program": "our DFT code", "energy_above_hull_meV_per_atom": 75, "magnetic_order": "antiferromagnetic"}, "notes_on_the_results": {"notes": ["A run for this analysis departs from the ground state's: the gap between the same k-points is 0.00 eV in place of 1.21. So one of the two isn't converged, or they are in different states. For that reason its figures, which follow, don't count as the crystal's values. Filled states per atom, of the shells that this analysis covers, with their centre, and in brackets their mean energies around the 10% and the 90% mark: Tl 6s, 2.0 electrons at −5.09 eV (−6.72 to −2.79); Tl 6p, 0.7 electrons at −6.95 eV (−16.52 to −3.76); Ce 5d, 1.5 electrons at −6.46 eV (−16.62 to −3.80); Ce 4f, 1.2 electrons at −0.66 eV (−3.90 to 0.00); V 3d, 3.6 electrons at −1.88 eV (−4.99 to −1.05); Cl 3p, 5.4 electrons at −4.43 eV (−5.56 to −3.51). Energies are from the valence-band top, and states are counted down to −12 eV, or −17 for Tl 6s, Tl 6p, Ce 5d, V 3d and Cl 3p. A shell may have gaps between its marks, and a little weight in a distant band can pull either one far out. The d shell of Ce is wide enough to take in part of its neighbours' states, so its count can be too high. The U lowers the filled states of the shell that it acts on and raises the empty ones, so these figures depend on its size.", "A run for this analysis departs from the ground state's: the gap between the same k-points is 0.00 eV in place of 1.21. So one of the two isn't converged, or they are in different states. For that reason its figures, which follow, don't count as the crystal's values. States within 0.3 eV of the valence-band top: 98% Ce 4f and 2% Cl 3p. The highest filled state itself is 97% Ce 4f, 2% Cl 3p and 1% V 3d. States within 0.3 eV of the conduction-band bottom: 98% Ce 4f and 2% Cl 3p. The lowest empty state itself is 98% Ce 4f and 2% Cl 3p. The analysis covers only Tl 6s, Tl 6p, Ce 5d, Ce 4f, V 3d and Cl 3p, so any other shell, such as the s of Ce and V, counts among the other orbitals, however large its part. The U lowers the filled states of the shell that it acts on and raises the empty ones, so these figures depend on its size."]}, "run_times": {"this_property": ["Our DFT code, r²SCAN+U+rVV10 single point with density of states, with its SCF unconverged (36 atoms, 75 k-points, 300-point k-mesh for the density of states, spin-polarised): 18 min on 16 vCPUs (Intel Xeon).", "Our DFT code, r²SCAN+U+rVV10 single point with density of states (36 atoms, 75 k-points, 300-point k-mesh for the density of states, spin-polarised): 24 min on 32 vCPUs (Intel Xeon).", "Our DFT code, r²SCAN+U+rVV10 single point with density of states (36 atoms, 108 k-points, 300-point k-mesh for the density of states, spin-polarised): 13 min on 16 vCPUs (Intel Xeon).", "Together these used 21 vCPU-hours."]}}